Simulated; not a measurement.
{"formula": "CuSCN", "space_group": "Pbca", "property": "relaxed structure and ground state", "method": {"name": "rev-vdW-DF2", "program": "VASP 6.6.1", "in_general": "The crystal is relaxed with density functional theory in VASP, a plane-wave PAW code, using rev-vdW-DF2, a nonlocal van der Waals functional, with spin. DFT starts from a learned potential's guess (PET-MAD or PET-OMat) where that lies near the starting structure, and from the starting structure too where the guess goes far. A few collinear magnetic orders are tried wherever a moment survives, and the relaxation keeps the starting symmetry unless such an order lowers it. All this is at 0 K, for perfectly ordered crystals, without zero-point energy, spin–orbit coupling or a Hubbard U. VASP gives the energies, forces and stresses, and our own optimiser moves the atoms and the cell, with the stress corrected for the finite cutoff."}, "values": {"volume_Å3_per_atom": 16.22, "density_g_per_cm3": 3.11, "formation_energy_eV_per_atom": 0.158, "band_gap_eV": 2.3, "least_direct_gap_eV": 2.3, "magnetic_order": "none"}, "structure": {"cell": {"a": 6.59, "b": 11.021, "c": 7.148}, "sites": [["Cu", "8c", 0.1352, 0.1832, 0.1533], ["C", "8c", 0.1389, 0.5777, 0.795], ["N", "8c", 0.1165, 0.0198, 0.2323], ["S", "8c", 0.1749, 0.7167, 0.8818]], "relaxed_in": "rev-vdW-DF2", "starting_structure": "a calculated one from the Materials Project", "before_relaxation": {"space_group": "Pbca", "cell": {"a": 6.659, "b": 11.005, "c": 7.223}, "sites": [["Cu", "8c", 0.1363, 0.1841, 0.1561], ["C", "8c", 0.1397, 0.5782, 0.7954], ["N", "8c", 0.118, 0.0194, 0.2319], ["S", "8c", 0.1738, 0.7165, 0.8825]]}}, "notes_on_the_results": {"notes": ["Relaxed CuSCN: space group Pbca, 32 atoms in the primitive cell, 16.22 Å³ per atom, 3.11 g/cm³", "Neighbours: Cu has 1 N at 1.89 Å and 3 S (1 at 2.33 and 2 at 2.34 Å) [CuNS₃ tetrahedron, angles 103 to 116°]. C has 1 N at 1.17 Å and 1 S at 1.67 Å (N–C–S 179°). N has 1 C at 1.17 Å and 1 Cu at 1.89 Å (C–N–Cu 168°). S has 1 C at 1.67 Å and 3 Cu (1 at 2.33 and 2 at 2.34 Å). The shortest Cu–Cu distance is 3.57 Å.", "Formation energy: 0.158 eV per atom, from fcc Cu (space group Fm-3m), graphite (space group P6_3/mmc), N₂ molecules and orthorhombic S₈ (space group Fddd).", "Magnetism: no moments survive from a start with parallel spins.", "Band gap (rev-vdW-DF2): 2.30 eV, direct, at Γ."]}, "run_times": {"this_calculation": ["The learned potential PET-MAD, first guess at the structure, which DFT may not use (32 atoms): 11 s on 4 vCPUs (Intel Xeon).", "VASP, rev-vdW-DF2 single point, 2 runs (32 atoms): 99 s (12 k-points, spin-polarised, light settings) and 2.8 min (36 k-points) on 32 vCPUs (AMD EPYC).", "The learned potential PET-OMat, finite-difference Hessian to precondition DFT's relaxation (32 atoms): 10 s on 4 vCPUs (Intel Xeon).", "VASP, rev-vdW-DF2 relaxation (32 atoms, 12 k-points, 5 steps): 6.2 min on 32 vCPUs (AMD EPYC).", "VASP, rev-vdW-DF2 single point with band energies (32 atoms, 18 k-points, bands at 48 k-points): 5.7 min on 32 vCPUs (AMD EPYC).", "Together these used 8.8 vCPU-hours."]}}